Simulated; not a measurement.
{"formula": "Ca2Pt6Sb", "space_group": "C2/m", "property": "electric field gradients and quadrupole couplings", "method": {"name": "r²SCAN", "program": "dft", "known_error": "These runs use's own PAW data, which differ from the ground state's."}, "notes": ["The gradients are for atoms at rest. Vzz is the tensor's principal value of largest size. A coupling is the size of eQVzz/h, for the isotope's tabulated quadrupole moment Q (Stone, IAEA, INDC(NDS)-0833, 2021). A site's number counts its element's sites in the structure's order.", "Spin–orbit coupling is left out, which can move the gradients at and beside Pt and Sb. In our tests it moved some heavy elements' by next to nothing, and Bi's in Bi₂Se₃ by over half."], "caution": "Some of these results are doubtful; see the notes after them.", "structure": {"cell": {"a": 9.724, "b": 5.634, "c": 6.426, "beta": 103.63}, "sites": [["Ca", "4i", 0.3577, 0, 0.1469], ["Pt", "4i", 0.1172, 0, 0.6781], ["Pt", "8j", 0.1405, 0.2604, 0.3184], ["Sb", "2a", 0, 0, 0]], "relaxed_in": "r²SCAN", "starting_structure": "a calculated one from the Alexandria database"}, "values": {"sites": {"Ca": {"Vzz_1e21_V_per_m2": 1.04, "asymmetry": 0.05, "isotope": "43Ca", "quadrupole_coupling_size_MHz": 1.03, "highest_NQR_line_MHz": 0.22}, "Pt1": {"Vzz_1e21_V_per_m2": -11.5, "asymmetry": 0.77, "Vzz_axis": "at 71° to its shortest bond (to Sb)"}, "Pt2": {"Vzz_1e21_V_per_m2": -18.8, "asymmetry": 0.67, "Vzz_axis": "at 63° to its shortest bond (to Sb)"}, "Sb": {"Vzz_1e21_V_per_m2": -10.9, "asymmetry": 0.29, "isotope": "121Sb", "quadrupole_coupling_size_MHz": 143, "highest_NQR_line_MHz": 42.2}}}, "ground_state": {"method": "r²SCAN", "program": "dft", "energy_above_hull_meV_per_atom": 46, "magnetic_order": "none"}, "notes_on_the_results": {"notes": ["By Löwdin's projections in the DFT code, Pt1's d orbitals hold 9.06 electrons, and dxy + dx²−y² − (dxz + dyz)/2 − dz² is +0.05, with z along the axis of Vzz; Pt2's d orbitals hold 9.08 electrons, and dxy + dx²−y² − (dxz + dyz)/2 − dz² is +0.09, with z along the axis of Vzz. These counts move charge from anions to cations, so they compare only between sites with like neighbours, and to about 0.03 electron. A positive imbalance makes Vzz more positive, but uneven p orbitals, which aren't counted, often outweigh it.", "The gradient at Pt1 and Pt2 is what is left of large parts that cancel.", "At Ca and Sb, a coarser mesh of k-points may change the gradient by up to a quarter, or by 0.04 × 10²¹ V/m² where it is small.", "We haven't compared a gradient at Pt1 and Pt2 with measurement, so the known error doesn't cover it."]}, "run_times": {"this_property": ["r²SCAN single point with electric field gradients (9 atoms, 2,475 k-points): 1.7 min on 16 vCPUs (Intel Xeon).", "r²SCAN single point with electric field gradients on a coarser k-mesh as a check (9 atoms, 1,200 k-points): 4.0 min on 4 vCPUs (Intel Xeon).", "r²SCAN single point (9 atoms, 540 k-points): 15 s on 16 vCPUs (AMD EPYC).", "Together these used 47 vCPU-minutes."]}}